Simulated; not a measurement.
{"property": "XPS core-level shifts at a defect", "host": "zinc-blende GaSb", "formula": "GaSb", "space_group": "F-43m", "defect": "Te on a site of Sb next to Zn on a site of Ga", "symbol": "Te_Sb–Zn_Ga(0)", "charge": 0, "method": "Every value is calculated by DFT, and not measured, in the plane-wave PAW program VASP 6.6.1. The cell has 216 sites, on a lattice from r²SCAN in our DFT code, with one mean-value k-point, a cutoff of 410 eV, a finer grid for the density than usual and the PAW files Ga_GW, Sb_d_GW, Te_GW and Zn. The start is the lowest state of this charge in an earlier search of many sites, shapes and spins, in r²SCAN and HSE06. Its relaxation is in the meta-GGA r²SCAN, as a closed shell. That state's bonds, charges and core levels are used to choose at most three atoms, within 5.5 Å of the defect. On that structure, r²SCAN, the screened hybrid HSE06 and the GGA PBEsol give each one's binding energy as the difference of two total energies (ΔSCF), without and with a whole core hole. Its electron leaves the cell, the valence electrons relax, and the atoms and the other core electrons are held. The hole has no spin, and there is no spin–orbit coupling. Such an energy holds a constant of the PAW file, so only its shift is given, from a reference in the same supercell. Our own code aligns each cell with the perfect one by its far atoms' core levels, and takes out the potential of a charged defect's images, as Kumagai and Oba's point charges (Phys. Rev. B 89, 195205) in the crystal's calculated static permittivity. Bader charges are from critic2, with the smooth valence density summed in the whole density's basins, so they can differ from all-electron ones. The warm-ups start from neutral atoms' density, which in a charged cell draws a harmless warning from VASP's mixer (BRMIX).", "definitions": "A positive shift is to a higher binding energy. It's that between two peaks of one sample, with one Fermi level, in the limit of few defects. A defect that moves the Fermi level also moves all the peaks together, which isn't counted. A charged defect's own potential is counted, with no screening by free carriers or by a nearby defect of the other sign. The initial-state part is from the Kohn–Sham core level in the ground state, and the screening part is the rest, which is negative where the electrons screen the hole better than at the reference. The final state is the one that an SCF with a closed shell reached, and there are no satellites, widths or intensities. Few atoms lie beside a dilute defect, so a shift doesn't show that its peak could be seen. A small v is a vacancy.", "lab_check": "This method missed its lab check, whose mark was a mean miss of 25%. On 36 shifts of a host's atom with one or two known bonds changed, r²SCAN's mean miss was 0.63 eV, or 56% of the measured shifts' mean size (59% in HSE06 and 52% in PBEsol). Of the 34 that were measured at 0.3 eV or more, it gave 33 the right sign and 1 almost no shift, but it gave the smaller shift of Si–H in silicon the wrong sign. All are lines of O, C, Si, Ge or As, so no metal's line was checked, and none was measured at a lone defect in a bulk crystal. They are of the same bond at a surface, at an interface or in a film, where its strain, screening and charge differ. Our shift was too large in 13 of the 14 where our defect was charged (mostly O–H), and too small in 15 of the 22 where it was neutral. On 6 shifts between two forms of a guest, mostly in heavily doped or implanted samples, r²SCAN's mean miss was 2.55 eV (89%), with every sign right. Most of that miss is from two shifts in SiO₂ between forms of opposite charge, which it made about 2.5 times too large.", "known_error": "In our tests in r²SCAN, a cell about twice as large moved 35 shifts at 16 charged defects by a mean 0.02 eV (1.5% of their mean size) and at most 0.08, and 12 shifts at 6 neutral ones by a mean 0.04 eV (6%) and at most 0.15, at a deep defect in silicon. A cutoff of 600 eV with harder PAW files for the light elements moved 20 shifts by a mean 0.01 eV (0.7%). Like atoms' core levels in the perfect cells differ by up to 0.04 eV, and mostly by under 0.01, so a shift of under 0.1 eV means little. Searching 61 defects again, with three times the random moves, found a lower state at 7 of their 183 stable charges (4%).", "notes": ["With one k-point, atoms that should be alike beside a deep defect in silicon can differ in their places and shifts, and the most shifted of them is the one given. This host's narrow gap probably gives it the same error."], "lines": [{"line": "Zn 2p", "atom": "Zn1", "which": "the defect's own Zn", "neighbours_in_r²SCAN": "3 Sb at 2.61 to 2.62 Å and 1 Te at 2.75 Å", "Bader_charge_in_r²SCAN_e": 0.36, "against": "the line of Zn_Ga(-1) in the same crystal", "no_value": {"r²SCAN": "A run crashed, or passed its limit of time or memory."}}, {"line": "Te 3d", "atom": "Te2", "which": "the defect's own Te", "neighbours_in_r²SCAN": "3 Ga at 2.73 Å and 1 Zn at 2.75 Å", "Bader_charge_in_r²SCAN_e": -0.5, "against": "the line of Te_Sb(+1) in the same crystal", "no_value": {"r²SCAN": "A run crashed, or passed its limit of time or memory."}}, {"line": "Sb 3d", "atom": "Sb4", "which": "the Sb whose bonds the defect changes most, or one of several such, which is on or near a site of its own, 2.6 Å from the nearest part of the defect", "neighbours_in_r²SCAN": "1 Zn at 2.61 Å and 3 Ga at 2.63 to 2.64 Å", "Bader_charge_in_r²SCAN_e": -0.33, "against": "the line of Sb in the perfect crystal", "no_value": {"r²SCAN": "A run crashed, or passed its limit of time or memory."}}], "structure_in_r²SCAN": {"shape": "One Zn lies on a 4-fold site of Ga, with 3 Sb at 2.61 to 2.62 Å and 1 Te at 2.75 Å. One Te lies on a 4-fold site of Sb, with 3 Ga at 2.73 Å and 1 Zn at 2.75 Å. Those two atoms are 2.75 Å apart.", "largest_force_eV_per_Å": 0.04, "triplet_above_the_closed_shell_at_this_structure_and_k_point_eV": 0.86, "nearest_and_most_shifted_atoms": {"columns": "atom, x, y and z (Å from the defect's middle), Bader charge (e), and initial-state shift (eV; Ga 2p, Sb 3d, Te 3d and Zn 2p) from its own site in the perfect crystal, or for one of the defect's own atoms from its reference. The initial-state shifts of Ga are rough here, with the d shell frozen, which has moved them by up to 0.6 eV, or more than their size", "rows": ["Zn1 -0.793 -0.794 -0.793 +0.36 +0.30", "Te2 0.793 0.794 0.793 -0.50 -0.39", "Sb3 0.777 -2.268 -2.272 -0.33 -0.25", "Sb4 -2.273 -2.268 0.777 -0.33 -0.25", "Sb5 -2.271 0.779 -2.270 -0.33 -0.24", "Ga6 2.363 -0.790 2.363 +0.37 +0.31", "Ga7 -0.792 2.366 2.364 +0.37 +0.32", "Ga8 2.364 2.366 -0.792 +0.37 +0.32", "Ga9 -3.806 -0.729 -3.806 +0.31 -0.07", "Ga10 -0.728 -3.807 -3.807 +0.31 -0.07", "Ga11 -3.807 -3.807 -0.728 +0.31 -0.07", "Ga12 -0.788 -3.826 2.298 +0.31 -0.06", "Ga13 2.299 -3.826 -0.788 +0.31 -0.06", "Ga14 -0.787 2.299 -3.826 +0.31 -0.06", "Ga15 -3.827 2.300 -0.787 +0.31 -0.06", "Ga16 -3.827 -0.787 2.300 +0.31 -0.06", "Sb17 0.795 3.860 3.859 -0.31 +0.07", "Sb18 3.860 3.860 0.795 -0.31 +0.08"]}, "references": {"Te_Sb(+1)": "One Te lies on a 4-fold site of Sb, with 4 Ga at 2.76 Å.", "Zn_Ga(-1)": "One Zn lies on a 4-fold site of Ga, with 4 Sb at 2.62 Å."}, "primitive_cell_Å": ["3.0663 -3.0663 0.0000", "-3.0662 0.0000 -3.0659", "3.0663 3.0663 0.0000"], "supercell_matrix": [[3, 6, 3], [3, 0, 3], [3, 0, -3]], "nearest_image_Å": 18.4}, "run_times": ["r²SCAN relaxation in VASP, with core levels and a triplet's single point, 3 runs (216 atoms): 4,816 to 8,690 s each on 16 vCPUs (AMD EPYC, Intel Xeon).", "r²SCAN relaxation of the perfect cell in VASP, with core levels (216 atoms): 5,455 s on 16 vCPUs (Intel Xeon).", "r²SCAN single point in VASP, and its Bader charges in critic2, 4 runs (216 atoms): 4,101 to 5,479 s each on 16 vCPUs (AMD EPYC, Intel Xeon).", "single points in VASP, with no result as it passed its time limit: 25,204 s on 16 vCPUs (AMD EPYC).", "r²SCAN single points without a core hole and with each, in VASP, from a semilocal warm-up, 3 runs (216 atoms): 3,869 to 8,309 s each on 16 vCPUs (AMD EPYC, Intel Xeon)."]}